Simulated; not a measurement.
{"material": "amorphous SiO₂/largely crystalline HfO₂ with an oxide layer of 75% Sr and 25% Sc", "family": "dipole layers between amorphous silica and largely crystalline hafnia", "design": {"dopant": "Sc", "codopant": "Sr", "share": 75}, "added_cations_1e14_per_cm2": {"Sc": 1.81, "Sr": 5.44}, "method": "Learned potentials made this structure. NEP89 quenched the two films, and PET-MAD relaxed them, and then, with every mass set to 25 u, melted the middle of the stack at 5000 K, held it at 3200 K for 4.5 ps, cooled it to 1400 K in 9 ps and then to 100 K, and relaxed it. r²SCAN at 500 eV (PAW, Γ point, dipole correction) then relaxed it for up to 12 steps, towards 0.12 eV/Å. Atoms tagged 0 stayed where the potentials put them, and those tagged 2 moved as one body. The undoped stacks' and crystalline oxides' values were calculated beforehand in the DFT code, with the same PAW files. A threshold shift is the vacuum step of a blank, which is the same stack with a layer of HfO₂, less this stack's.", "check_against_measurements": "This method missed its check: for six elements, differences between mean shifts were 0.32 V off, where 0.25 was allowed and predicting no change gives 0.44. That supports a large change's direction, and not its size. The other quantities are unchecked. Measured with Sc alone, in other stacks: −0.05 V for a whole film of its oxide, with fixed charge taken out (Adachi et al., ECS Transactions 11(4), 157, 2007). Measured with Sr alone, in other stacks: the most negative of five caps of unknown dose (Kirsch et al., Applied Physics Letters, 2008), whose shifts were 0.25 to 0.6 V in size (Sivasubramani et al., VLSI Symposium 2007).", "limits": "There is no silicon channel, gate metal or fixed charge, and the layer was put at the interface by hand. The potentials have no explicit long-range electrostatics. PET-MAD's energies favour large dipoles more than r²SCAN's do, so it probably exaggerates differences between layers. The slab's free faces can set its gap. The melt's height is fixed by an assumed volume for each oxide, which the added thickness mostly repeats.", "note": "This is one small glass. Its step scatters from glass to glass by 0.6 to 1.2 V, depending on the layer, so only the mean of many is a prediction. A state's shares are as the DFT code divides it among the atoms, and another division would give other shares.", "zero_of_the_shifts": "The blank only adds HfO₂ to HfO₂, which should shift nothing, yet its vacuum step lies 0.26 ± 0.05 V from that of the stack with no layer, for an unknown cause. So the zero of these shifts is unsure by about that much, and those from the blank were mostly more negative than the measured ones.", "threshold_shift_of_all_cells_V": {"mean": -0.955, "standard_error": 0.077, "cells": 127, "mean_from_the_stack_with_no_layer": -0.691}, "r2SCAN": {"vacuum_step_hafnia_less_silica_eV": -0.141, "slab_gap_eV": 4.137, "highest_filled_state_shares": {"Si": 0.01, "O": 0.93, "Hf": 0.03, "Sr": 0.02, "Sc": 0.0}, "lowest_empty_state_shares": {"Si": 0.18, "O": 0.71, "Hf": 0.0, "Sr": 0.1, "Sc": 0.0}, "threshold_shift_V": -2.163, "largest_force_left_eV_per_angstrom": 0.11, "dopants": {"Sc": {"effective_coordination_number": 4.57, "oxygen_bond_angstrom": 2.043, "share_of_its_oxygens_on_Si": 0.6, "share_of_its_oxygens_on_Hf": 0.5}, "Sr": {"effective_coordination_number": 4.46, "oxygen_bond_angstrom": 2.509, "share_of_its_oxygens_on_Si": 0.76, "share_of_its_oxygens_on_Hf": 0.32}}, "Si_O_Si_bridges": 40, "oxygens_on_one_Si": 16, "O_O_bonds": 0}, "structure_from_the_learned_potentials": {"cell_angstrom": [10.5, 10.5, 29.0], "elements": "Si O Si Si Si O O Si O O Si O O O O O Si O Si O O O O Si O Si Si O O O O Si O O O Si Si Si O O O Si Si Si Si O Si O O O O O O Si O O Si O O O O O O O O O Si O O Si O O Hf Hf O O O O Hf O Hf O O O O O O O Hf O O O O Hf Hf O O O Hf Hf O O Hf Hf O O O Hf O O O O O O O Hf Hf O Hf O O O O O O O O Hf O Hf O Hf Hf O O Hf O Hf O Hf O Hf Hf O Sr Sc Sr Sc O Sr O O O Sr O O O Sr O O Sr", "tags": "00010100000110000111010101100011010000111011011010101100001101001110101121222121112211121121222212212221221122112221221111221112121121122122111111111111111111111", "positions_angstrom": [[4.517, 4.554, 6.172], [3.075, 4.313, 6.866], [4.161, 9.939, 6.189], [0.083, 8.887, 12.07], [8.043, 7.101, 6.255], [4.466, 0.618, 10.137], [4.951, 3.144, 5.516], [3.866, 0.668, 8.67], [1.1, 3.578, 8.532], [8.564, 9.489, 8.621], [5.426, 1.963, 6.533], [6.771, 9.586, 10.522], [10.312, 4.752, 12.92], [9.339, 2.092, 8.26], [1.422, 2.11, 6.425], [8.844, 5.83, 5.658], [1.598, 0.598, 7.006], [4.386, 8.827, 11.458], [3.026, 5.064, 12.511], [9.432, 8.755, 10.922], [9.036, 8.365, 6.317], [1.65, 8.901, 11.526], [6.899, 2.22, 7.098], [9.593, 6.235, 13.273], [2.257, 0.732, 8.484], [3.007, 8.26, 12.156], [8.381, 9.8, 10.238], [7.51, 6.721, 7.753], [4.508, 1.939, 7.887], [8.569, 0.456, 6.364], [0.266, 2.456, 20.047], [9.563, 1.2, 12.326], [5.689, 4.797, 7.279], [3.728, 0.199, 15.346], [2.621, 10.382, 5.97], [6.006, 6.187, 8.051], [9.541, 4.578, 6.374], [8.461, 1.982, 6.879], [8.85, 0.751, 10.872], [5.632, 5.92, 9.571], [8.558, 1.994, 13.27], [9.264, 9.726, 7.154], [6.933, 9.478, 14.975], [3.995, 9.137, 14.973], [1.624, 3.633, 6.979], [2.592, 5.057, 14.008], [5.482, 4.326, 15.711], [5.227, 0.574, 5.718], [3.145, 6.651, 11.933], [0.638, 4.596, 6.115], [1.913, 4.328, 11.436], [5.017, 7.252, 7.331], [10.328, 10.312, 12.843], [5.354, 10.151, 11.198], [9.304, 4.631, 8.008], [4.519, 5.859, 5.181], [5.155, 7.275, 5.704], [0.322, 10.137, 7.198], [0.065, 7.517, 12.933], [5.587, 0.525, 12.458], [6.736, 7.377, 5.32], [5.511, 8.817, 14.434], [4.384, 8.617, 5.283], [4.37, 9.854, 7.829], [8.207, 8.927, 14.185], [0.384, 2.214, 12.158], [0.398, 3.788, 11.766], [8.979, 3.137, 5.857], [3.62, 8.325, 16.313], [10.008, 3.449, 8.893], [4.418, 4.388, 11.995], [9.92, 3.797, 10.44], [3.712, 2.791, 22.298], [1.899, 6.278, 19.688], [8.955, 1.38, 21.813], [3.714, 1.418, 23.773], [1.965, 3.908, 21.996], [3.742, 10.445, 19.871], [0.213, 2.794, 22.294], [7.163, 2.516, 20.156], [5.422, 1.132, 19.702], [3.822, 5.234, 19.703], [5.461, 1.38, 21.812], [3.71, 6.678, 23.744], [2.173, 2.3, 18.09], [0.167, 7.711, 20.101], [5.403, 10.315, 17.95], [1.967, 9.165, 21.984], [5.444, 6.488, 19.755], [1.974, 10.173, 18.063], [7.213, 4.239, 23.817], [0.207, 5.193, 19.9], [3.709, 4.236, 23.819], [0.216, 8.048, 22.265], [5.461, 5.386, 23.382], [8.961, 3.906, 22.002], [8.951, 10.074, 18.259], [3.718, 9.474, 23.803], [8.966, 0.124, 23.39], [0.229, 8.978, 18.387], [5.46, 3.906, 22.007], [0.215, 4.239, 23.811], [7.215, 8.045, 22.269], [3.611, 3.727, 18.373], [0.212, 6.678, 23.736], [5.458, 6.633, 21.79], [3.728, 2.533, 20.158], [9.006, 6.29, 19.585], [5.47, 9.163, 21.987], [1.965, 6.638, 21.786], [7.253, 8.749, 16.428], [7.021, 5.248, 19.503], [7.21, 1.42, 23.774], [0.217, 9.476, 23.803], [0.215, 1.42, 23.764], [8.978, 0.998, 19.727], [3.717, 8.046, 22.266], [7.21, 6.679, 23.745], [7.396, 3.602, 18.367], [0.191, 9.005, 16.321], [0.263, 2.998, 16.365], [8.892, 2.277, 18.194], [8.957, 6.635, 21.787], [7.219, 9.475, 23.808], [9.064, 4.804, 18.071], [1.933, 7.601, 18.202], [7.114, 10.486, 19.901], [1.964, 5.386, 23.375], [9.019, 7.559, 18.021], [7.21, 2.792, 22.3], [0.27, 10.437, 19.917], [7.179, 9.013, 18.439], [8.962, 5.386, 23.377], [3.021, 8.589, 13.76], [7.277, 7.737, 20.119], [5.468, 0.124, 23.391], [1.968, 1.382, 21.811], [0.23, 3.584, 18.243], [8.965, 9.163, 21.985], [1.968, 0.124, 23.389], [5.445, 7.756, 18.274], [1.996, 1.047, 19.694], [3.666, 8.923, 18.354], [3.668, 7.763, 20.134], [5.968, 6.562, 12.412], [5.226, 1.197, 16.298], [4.0, 4.206, 9.687], [9.113, 7.996, 15.78], [5.398, 2.504, 18.122], [9.006, 3.755, 15.043], [6.718, 0.561, 15.247], [9.626, 6.215, 14.924], [4.464, 4.888, 16.883], [1.318, 0.811, 15.91], [6.931, 3.924, 16.444], [1.892, 4.876, 18.039], [5.878, 5.142, 14.412], [6.088, 2.609, 13.175], [8.198, 6.183, 12.572], [4.862, 2.857, 15.296], [2.193, 6.307, 15.929]]}, "structure_after_r2SCAN": {"cell_angstrom": [10.5, 10.5, 29.0], "elements": "Si O Si Si Si O O Si O O Si O O O O O Si O Si O O O O Si O Si Si O O O O Si O O O Si Si Si O O O Si Si Si Si O Si O O O O O O Si O O Si O O O O O O O O O Si O O Si O O Hf Hf O O O O Hf O Hf O O O O O O O Hf O O O O Hf Hf O O O Hf Hf O O Hf Hf O O O Hf O O O O O O O Hf Hf O Hf O O O O O O O O Hf O Hf O Hf Hf O O Hf O Hf O Hf O Hf Hf O Sr Sc Sr Sc O Sr O O O Sr O O O Sr O O Sr", "tags": "00010100000110000111010101100011010000111011011010101100001101001110101121222121112211121121222212212221221122112221221111221112121121122122111111111111111111111", "positions_angstrom": [[4.517, 4.554, 6.172], [3.075, 4.313, 6.866], [4.161, 9.939, 6.189], [-0.205, 8.428, 11.982], [8.043, 7.101, 6.255], [4.419, 0.515, 10.15], [4.951, 3.144, 5.516], [3.866, 0.668, 8.67], [1.1, 3.578, 8.532], [8.564, 9.489, 8.621], [5.426, 1.963, 6.533], [6.54, 9.303, 10.344], [10.376, 4.29, 12.985], [9.339, 2.092, 8.26], [1.422, 2.11, 6.425], [8.844, 5.83, 5.658], [1.598, 0.598, 7.006], [4.037, 8.573, 11.198], [2.98, 4.719, 12.431], [9.098, 8.376, 10.877], [9.036, 8.365, 6.317], [1.317, 8.406, 11.334], [6.899, 2.22, 7.098], [9.48, 5.667, 13.261], [2.257, 0.732, 8.484], [2.746, 7.861, 11.919], [8.158, 9.527, 10.2], [7.51, 6.721, 7.753], [4.508, 1.939, 7.887], [8.569, 0.456, 6.364], [-0.089, 1.669, 19.952], [9.386, 0.791, 12.318], [5.689, 4.797, 7.279], [3.384, -0.431, 15.266], [2.621, 10.382, 5.97], [6.006, 6.187, 8.051], [9.541, 4.578, 6.374], [8.461, 1.982, 6.879], [8.626, 0.43, 10.892], [5.63, 5.936, 9.563], [8.402, 1.557, 13.295], [9.264, 9.726, 7.154], [6.562, 8.793, 14.875], [3.597, 8.517, 14.842], [1.624, 3.633, 6.979], [2.66, 4.832, 13.945], [5.199, 3.592, 15.665], [5.227, 0.574, 5.718], [2.949, 6.247, 11.65], [0.638, 4.596, 6.115], [1.9, 3.826, 11.466], [5.017, 7.252, 7.331], [10.097, 9.851, 12.799], [5.141, 9.816, 11.105], [9.304, 4.631, 8.008], [4.519, 5.859, 5.181], [5.155, 7.275, 5.704], [0.322, 10.137, 7.198], [-0.244, 7.043, 12.82], [5.44, -0.026, 12.479], [6.736, 7.377, 5.32], [5.125, 8.159, 14.341], [4.384, 8.617, 5.283], [4.37, 9.854, 7.829], [7.759, 8.136, 14.032], [0.21, 1.774, 12.054], [0.362, 3.359, 11.771], [8.979, 3.137, 5.857], [3.173, 7.655, 16.132], [10.008, 3.449, 8.893], [4.405, 4.131, 11.913], [9.907, 3.635, 10.46], [3.337, 1.963, 22.178], [1.538, 5.509, 19.566], [8.58, 0.552, 21.693], [3.339, 0.591, 23.652], [1.589, 3.081, 21.876], [3.37, 9.644, 19.749], [-0.162, 1.967, 22.173], [6.801, 1.7, 20.032], [5.037, 0.335, 19.581], [3.452, 4.438, 19.632], [5.085, 0.553, 21.692], [3.334, 5.851, 23.623], [1.787, 1.553, 17.975], [-0.215, 6.919, 19.975], [5.029, 9.568, 17.811], [1.592, 8.338, 21.864], [5.065, 5.7, 19.621], [1.597, 9.428, 17.958], [6.837, 3.412, 23.697], [-0.17, 4.416, 19.747], [3.334, 3.409, 23.698], [-0.16, 7.221, 22.144], [5.085, 4.559, 23.262], [8.586, 3.078, 21.881], [8.565, 9.284, 18.171], [3.343, 8.647, 23.682], [8.59, -0.703, 23.27], [-0.128, 8.232, 18.305], [5.085, 3.079, 21.886], [-0.161, 3.412, 23.691], [6.84, 7.218, 22.148], [3.251, 2.968, 18.286], [-0.164, 5.851, 23.616], [5.083, 5.806, 21.67], [3.343, 1.728, 20.037], [8.624, 5.521, 19.44], [5.094, 8.336, 21.867], [1.589, 5.811, 21.666], [6.872, 8.046, 16.312], [6.64, 4.457, 19.372], [6.834, 0.593, 23.654], [-0.159, 8.649, 23.682], [-0.161, 0.592, 23.643], [8.604, 0.207, 19.62], [3.341, 7.219, 22.146], [6.834, 5.852, 23.625], [7.046, 2.799, 18.28], [-0.178, 8.357, 16.23], [-0.07, 2.386, 16.24], [8.579, 1.506, 18.102], [8.581, 5.808, 21.667], [6.844, 8.648, 23.688], [8.676, 4.041, 17.927], [1.562, 6.857, 18.086], [6.722, 9.687, 19.796], [1.589, 4.559, 23.255], [8.672, 6.784, 17.862], [6.834, 1.965, 22.179], [-0.1, 9.655, 19.819], [6.771, 8.254, 18.33], [8.587, 4.559, 23.257], [2.694, 8.13, 13.526], [6.901, 6.937, 19.979], [5.092, -0.703, 23.271], [1.593, 0.555, 21.691], [-0.127, 2.84, 18.155], [8.589, 8.336, 21.865], [1.592, -0.703, 23.268], [5.056, 6.987, 18.136], [1.626, 0.281, 19.579], [3.298, 8.172, 18.219], [3.294, 6.969, 19.998], [5.947, 6.184, 12.732], [4.912, 0.562, 16.16], [3.881, 4.415, 9.64], [8.756, 7.351, 15.743], [5.017, 1.731, 18.025], [8.653, 3.293, 15.025], [6.423, -0.136, 15.179], [9.552, 5.684, 14.908], [4.247, 4.133, 16.892], [0.943, 0.159, 15.83], [6.599, 2.965, 16.347], [1.557, 4.138, 17.931], [5.777, 4.49, 14.482], [5.865, 2.176, 13.001], [8.068, 5.35, 12.66], [4.493, 2.217, 15.098], [1.647, 5.67, 15.844]]}, "run_times": ["melt and quench of 2 cells with the learned potential PET-MAD, 64 runs (161 atoms): 1,983 to 5,101 s each on 4 vCPUs (AMD EPYC, Intel Xeon).", "r²SCAN relaxation, 127 runs (161 atoms): 94 to 748 s each on 16 vCPUs (AMD EPYC, Intel Xeon).", "HSE06 single point, 4 runs (161 atoms): 388 to 964 s each on 16 vCPUs (AMD EPYC, Intel Xeon)."]}